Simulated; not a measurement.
{"formula": "Ti3InO", "space_group": "Pm-3m", "property": "relaxed structure and formation energy", "method": {"name": "r²SCAN", "program": "dft", "known_error": "On compounds other than oxides and halides in our tests, it missed measured formation enthalpies by 0.06 eV per atom and volumes by 1.6% on average. Its competing phases and elements may have used one too. Put on one zero, their energies agreed within 0.13 meV per atom in nine of ten, but about one magnetic run in fifty ended in another state."}, "notes": ["A learned potential took the relaxation's first steps, and DFT finished it. No distortion of lower symmetry was looked for, except any that an order of spins or orbitals brings, so the crystal may be unstable against one.", "The hull is built from a list of measured and predicted phases of these elements, in the same method. Most of those were relaxed by a learned potential and then loosely by DFT, which in a few left the potential's cell as it was.", "In our tests the cohesive energies of 22 transition metals missed by 0.4 eV per atom on average, and a compound carries its elements' errors in proportion.", "The states at the Fermi level are averaged over about 0.1 eV.", "The formation energy is relative to ω-Ti (lower in r²SCAN than its usual form), tetragonal In and O₂ molecules.", "r²SCAN can give a metal moments that are too large, or that the real one lacks, and can choose the wrong order."], "caution": "Some of these results are doubtful; see the notes after them.", "values": {"formation_energy_eV_per_atom": -1.245, "energy_above_hull_meV_per_atom": 52, "cohesive_energy_eV_per_atom": 5.1, "band_gap_eV": 0.0, "states_at_fermi_level_per_eV_per_atom": 0.64, "unenhanced_sommerfeld_coefficient_mJ_per_K2_per_mol_of_atoms": 1.5, "density_g_per_cm3": 6.14, "volume_Å3_per_atom": 14.83, "magnetic_order": "ferromagnetic", "kind_of_order_is_decided_in_this_method": false, "net_moment_μB_per_formula_unit": 3.09, "dimensions_of_bonding": 3, "is_polar": false, "nearest_neighbours_Å": {"Ti–O": 2.1, "Ti–In": 2.97}, "neighbours": {"Ti": "2 O at 2.10 Å (180° apart), 8 Ti at 2.97 Å and 4 In at 2.97 Å", "In": "12 Ti at 2.97 Å [cuboctahedron]", "O": "6 Ti at 2.10 Å [OTi₆ octahedron]"}, "lowest_mixture_of_other_formulas": [{"formula": "Ti2O", "space_group": "Pnnm", "share_of_atoms": 0.6, "formation_energy_eV_per_atom": -1.986, "structure_is_by_analogy": true}, {"formula": "TiIn", "space_group": "P4/mmm", "share_of_atoms": 0.4, "formation_energy_eV_per_atom": -0.263, "structure_is_from": "the Materials Project"}], "energy_above_that_mixture_meV_per_atom": 52}, "structure": {"cell": {"a": 4.201}, "sites": [["Ti", "3c", 0, 0.5, 0.5], ["In", "1a", 0, 0, 0], ["O", "1b", 0.5, 0.5, 0.5]], "relaxed_in": "r²SCAN", "before_relaxation": {"source": "a calculated one from the Open Quantum Materials Database", "space_group": "Pm-3m", "cell": {"a": 4.193}, "sites": [["Ti", "3c", 0, 0.5, 0.5], ["In", "1a", 0, 0, 0], ["O", "1b", 0.5, 0.5, 0.5]]}}, "notes_on_the_results": {"notes": ["Another structure of this formula, one from OQMD in space group Cmcm, lies 26 meV per atom below the crystal. That structure has a formation energy of −1.271 eV per atom and 14.9 Å³ per atom, and is listed with 10 atoms in its primitive cell. On its own mesh of k-points, that structure's gap is zero in r²SCAN (a full calculation may find another magnetic order, and a gap that differs by about 1 eV).", "The magnetic order is undecided, since the lowest states are too close to rank with confidence."]}, "run_times": {"relaxation_and_ground_state": ["The learned potential PET-MAD, first guess at the structure, which DFT may not use (5 atoms): 12 s on 4 vCPUs (AMD EPYC).", "r²SCAN single point, 10 runs: from 5 s (5 atoms, 686 k-points, light settings) to 24 s (10 atoms, 432 k-points, spin-polarised, light settings) on 4 vCPUs (AMD EPYC), summing to 2.2 min.", "r²SCAN single point, 3 runs (spin-polarised): from 15 s (20 atoms, 256 k-points, light settings) to 19 s (20 atoms, 432 k-points) on 16 vCPUs (AMD EPYC), summing to 52 s.", "r²SCAN relaxation (5 atoms, 500 k-points, spin-polarised, 4 steps): 11 s on 4 vCPUs (AMD EPYC).", "r²SCAN relaxation, 2 runs (spin-polarised, 5 steps): 15 s (10 atoms, 294 k-points) and 18 s (20 atoms, 200 k-points) on 16 vCPUs (AMD EPYC).", "r²SCAN single point (5 atoms, 686 k-points, spin-polarised, light settings): 1.8 min on 4 vCPUs (AMD EPYC).", "r²SCAN single point with band energies (5 atoms, 12×12×12 k-mesh, bands at 118 k-points, spin-polarised): 16 s on 4 vCPUs (AMD EPYC).", "Together these used 41 vCPU-minutes."]}}